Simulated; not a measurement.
{"step": "N2H4* → NH2NH* + H*", "covered_by": "dmbd*, 2 in the cell, or 1.3 a nm²", "abbreviations": {"dmbd": "2,3-dimethylbutadiene, C6H10"}, "face": "Ru(0001)", "about": "Part of a network of reactions for the thermal atomic layer deposition of Ru on itself. The slab was cut from the crystal at rev-vdW-DF2's lattice (a = 2.711, c = 4.276 Å), and is 6.4 Å thick, with its lowest 50% of atoms held. In rev-vdW-DF2's tests of this slab with Cl, CO and an adatom, a finer k-mesh than the energies' moved an energy of adsorption by up to 0.01 eV (0.5%), a wider cell (where the site was the same) by 0.01 eV (0.6%), and more held layers by 0.07 eV (3.3%), where the percentages are of those energies' mean size.", "method": "Plane-wave PAW DFT in our DFT code. rev-vdW-DF2 made the structures and vibrations, from starts that learned potentials proposed, and r²SCAN+rVV10, optB88-vdW and RPBE are single points on those structures. optB88-vdW is close kin to rev-vdW-DF2, so their agreement shows little. RPBE has no dispersion, so it binds large fragments too weakly, to the slab and to each other. A star marks what is adsorbed. Energies are electronic, with no zero-point energy unless they say so. PET-MAD ran with D3 dispersion. The slab is Ru100, with its lowest 50 atoms held, in a cell of 1.59 nm² by 25 Å, with a dipole correction. Its k-mesh is 2×2 shifted for structures and 3×3 shifted for energies, which are extrapolated from a Gaussian smearing of 0.2 eV. Each energy had a search for lower electronic states. rev-vdW-DF2's also tested for a magnet, and the other methods have spin only where it found one. In a bond or a structure the slab's atoms are marked (s) and the layer's (l), and z is from the slab's highest atom under the layer alone. Atoms count as bonded within 1.22 times the sum of their covalent radii plus 0.1 Å, and hollows of different stacking aren't told apart. Wavenumbers are with the slab held still, so by the reduced mass the stretch of a bond to one of its atoms is too low, by up to about half where that atom is much the lighter. The layer is held still too, so the stretch of a heavy atom's bond to one of its light atoms can be several times too low. The layer's copies are spectators, and whatever the equation names is added to them. Every structure has that same count, which stay whole on the slab but are arranged anew, and its energy is taken against the layer alone, as its own search arranged it, which needn't be the lowest way. What is added can squeeze the spectators into the rest of a small cell, which can cost more than on a wide face at this coverage. Only a metal atom that is added, bare or in a complex, may bond to spectators, and not if one of its ligands is their like. Any other bond to one counts as another species, and so as another step. Whether such a layer would form, or last at a process's temperature, isn't tested here. Each reactant and product is at its lowest found, in a cell of its own with the whole layer.", "the_layer_alone_in_rev-vdW-DF2": {"copies_by_their_bonds": {"C to 1 Ru (×2); C to 2 Ru; C to 3 Ru; H to 1 Ru (×2)": 1, "C to 1 Ru (×3); C to 3 Ru": 1}}, "search": "The learned potential PET-MAD began 18 scans and 40 guesses with the bonds half made, tried tops in 64 further arrangements of the spectators, and refined the lowest. DFT tried 3 of its lowest paths, and a lower one may exist. Moves between sites, of the spectators too, are taken to be faster than the step.", "known_errors": ["Against 15 barriers of small molecules on Ru, Rh, Ir and NiAl, derived from measurements (three are those of functionals that match molecular beams, one of them RPBE), the mean absolute error was 0.41 eV (46% of the mean size) in rev-vdW-DF2, 0.50 (55%) in r²SCAN+rVV10, 0.35 (39%) in optB88-vdW and 0.16 (18%) in RPBE. On average rev-vdW-DF2 put the 7 from the gas 0.56 eV (77%) too low, the 5 splittings on the surface 0.29 eV (31%) too low and the 3 recombinations 0.28 eV (22%) too high. In rev-vdW-DF2, 29 differences between them of over 0.2 eV (0.87 on average) were 58% off, and 86% had the right sign. So rev-vdW-DF2 missed our pass mark (0.2 eV and 25%, with differences under 50% off and 85% right in sign). RPBE met it. Trends between faces are barely tested. No measured case had a halogen, a precursor or a large ligand, or was on Mo or a silicide.", "That check is of clean faces. Among spectators only two values were checked, water's binding among O on Ru and CO's barrier to burning among O on Rh (with 0.44 of a layer, against the measured 0.5), and the mean absolute error was 0.18 eV (20% of the mean size) in rev-vdW-DF2, 0.33 (37%) in r²SCAN+rVV10, 0.18 (21%) in optB88-vdW and 0.27 (30%) in RPBE. These are too few for a pass.", "A lower arrangement may exist. A fragment that is no step's reactant has seldom had such a start.", "Of 161 random states and tops on covered faces, a search twice as long from another seed found one lower by over 0.1 eV for 29 (18%), by 1.12 eV at most, and only a higher one for 25. It found one for 1 of the 2 that had none.", "In 14 random cases with no spin in the narrower cells, VASP's r²SCAN+rVV10 gave the saddles' heights over their two ends within 0.008 eV of this program's on average (1.0% of their mean size), and 0.04 eV at worst."], "outcome": "The top is a saddle that was converged on DFT's forces, with a negative curvature along its mode. DFT relaxations from its two sides gave the structures before and after it. Those could stop at 0.05 eV/Å, so either may be a shelf and no true minimum.", "top_above_the_reactants_eV": {"covered": {"rev-vdW-DF2": 0.85, "r²SCAN+rVV10": 0.93, "optB88-vdW": 0.97, "RPBE": 0.95, "range": "0.12 eV, 13% of their mean size (0.12 eV without RPBE)"}, "clean": {"rev-vdW-DF2": 0.86, "r²SCAN+rVV10": 0.93, "optB88-vdW": 0.9, "RPBE": 0.92}}, "top_above_the_free_molecule_eV": {"covered": {"rev-vdW-DF2": -0.62, "r²SCAN+rVV10": -0.69, "optB88-vdW": -0.46, "RPBE": 0.44, "range": "1.13 eV, 205% of their mean size (0.23 eV without RPBE)", "signs": "differ, but only by RPBE's"}, "clean": {"rev-vdW-DF2": -0.87, "r²SCAN+rVV10": -0.98, "optB88-vdW": -0.78, "RPBE": 0.13}}, "top_above_the_products_eV": {"covered": {"rev-vdW-DF2": 1.6, "r²SCAN+rVV10": 1.71, "optB88-vdW": 1.51, "RPBE": 1.59, "range": "0.20 eV, 12% of their mean size (0.20 eV without RPBE)"}, "clean": {"rev-vdW-DF2": 1.6, "r²SCAN+rVV10": 1.74, "optB88-vdW": 1.58, "RPBE": 1.53}}, "reaction_energy_eV": {"covered": {"rev-vdW-DF2": -0.75, "r²SCAN+rVV10": -0.77, "optB88-vdW": -0.55, "RPBE": -0.63, "range": "0.22 eV, 33% of their mean size (0.22 eV without RPBE)", "signs": "agree"}, "clean": {"rev-vdW-DF2": -0.74, "r²SCAN+rVV10": -0.81, "optB88-vdW": -0.68, "RPBE": -0.61}}, "rise_of_the_top_from_the_clean_face_eV": {"rev-vdW-DF2": 0.26, "r²SCAN+rVV10": 0.3, "optB88-vdW": 0.32, "RPBE": 0.31, "range": "0.06 eV, 20% of their mean size (0.06 eV without RPBE)", "signs": "agree"}, "rates": {"about": "By transition-state theory, at kT/h over the highest in free energy of the top and the two sides, with no tunnelling, diffusion or count of equivalent paths. Where two fragments meet, a constant is per site, and is to be multiplied by both coverages. The adsorbate's atoms vibrate harmonically on a rigid slab, with imaginary modes and those under 50 cm⁻¹ raised to that, which understates the entropy of what is loosely bound. They leave out the layer's own vibrations and the entropy of its arrangements.", "°C": [200, 300, 400], "forward": {"rev-vdW-DF2_zero_point_change_to_the_top_eV": -0.26, "rev-vdW-DF2_prefactor_over_the_top_at_300_°C_per_s": "9.9e+12", "log10_rate_constant_per_s": {"rev-vdW-DF2": [6.6, 7.8, 8.6], "r²SCAN+rVV10": [5.7, 7.0, 8.0], "optB88-vdW": [5.3, 6.8, 7.8], "RPBE": [5.5, 6.9, 7.9], "range": [1.3, 1.0, 0.8], "range_without_RPBE": [1.3, 1.0, 0.8]}}, "backward": {"rev-vdW-DF2_zero_point_change_to_the_top_eV": -0.12, "rev-vdW-DF2_prefactor_over_the_top_at_300_°C_per_s": "4.3e+13", "log10_rate_constant_per_s": {"rev-vdW-DF2": [-2.3, 0.6, 2.6], "r²SCAN+rVV10": [-3.5, -0.4, 1.8], "optB88-vdW": [-1.4, 1.4, 3.3], "RPBE": [-2.2, 0.7, 2.7], "range": [2.1, 1.8, 1.5], "range_without_RPBE": [2.1, 1.8, 1.5]}}, "from_the_gas": {"about": "Of an ideal gas that is trapped at every collision, and then either leaves or takes this step, on 15 sites a nm². It assumes a free way to where the path begins, which may be a ready hole in the layer, so the real chance may be orders of magnitude lower.", "collisions_per_site_and_s_at_10_Pa": [14000.0, 13000.0, 12000.0], "log10_chance_per_collision_if_the_way_in_is_free": {"rev-vdW-DF2": [0.0, 0.0, 0.0], "r²SCAN+rVV10": [0.0, 0.0, 0.0], "optB88-vdW": [0.0, 0.0, -0.1], "RPBE": [-7.0, -6.3, -5.9], "range": [7.0, 6.3, 5.9], "range_without_RPBE": [0.0, 0.0, 0.1]}}}, "in_rev-vdW-DF2": {"apart": {"N2H4*": "N to 1 Ru (×2)", "H*": "H to 3 Ru", "NH2NH*": "N to 2 Ru; N to 1 Ru"}, "along_the_path": {"before": {"eV_against_the_top_on_the_structures_mesh": -0.77, "parting_N4–H5_Å": 1.03, "bonded": "N to 1 Ru (×2)"}, "top": {"eV_against_the_top_on_the_structures_mesh": 0.0, "parting_N4–H5_Å": 1.49, "bonded": "N to 1 Ru (×2); H to 1 Ru"}, "after": {"eV_against_the_top_on_the_structures_mesh": -1.54, "parting_N4–H5_Å": 2.88, "bonded": "N to 1 Ru; N to 2 Ru; H to 3 Ru"}}, "at_the_top": {"bonds_to_the_slab_Å": {"N1–Ru(s)": [2.2], "N4–Ru(s)": [2.11], "H5–Ru(s)": [1.89]}, "own_bonds_Å": {"N1–H2": 1.03, "N1–H3": 1.03, "N1–N4": 1.44, "N4–H6": 1.03}, "bader_charge_e": -0.19, "bader_charges_e": {"N1": -0.68, "H2": 0.38, "H3": 0.37, "N4": -0.68, "H5": 0.08, "H6": 0.35}, "work_function_eV": {"the_layer_alone": 4.05, "with_it": 3.71}, "wavenumbers_cm-1": "1232i 125 181 226 358 364 471 480 567 865 954 1034 1180 1279 1541 3254 3309 3340", "to_the_nearest_spectators_Å": ["H5–H(l) 2.59", "H5–H(l) 2.64"], "structure_Å": "N1 0.00 0.00 2.02; H2 -0.72 -0.63 2.38; H3 0.84 -0.05 2.60; N4 -0.50 1.35 1.91; H5 0.50 2.22 1.24; H6 -1.08 1.62 2.72; Ru(s) 0.33 -0.62 -0.07; Ru(s) -1.04 1.67 -0.10; Ru(s) 1.73 1.74 -0.12; H(l) -0.32 4.50 2.14; H(l) 1.80 3.68 3.01"}}, "notes": ["Some of the clean face's values are from a cell of another width."], "doubts": ["The barrier to getting through the layer from the gas has no estimate here, and may be what limits this step."], "run_times": ["a search for a fragment's layers with the learned potential PET-MAD (212 atoms): 4,407 s on 16 vCPUs (AMD EPYC).", "anneals by molecular dynamics, and relaxations with a learned potential, and not DFT (132 atoms): 113 s on one shared H100.", "relaxations with a learned potential, and not DFT (132 atoms): 1 s on one shared H100.", "rev-vdW-DF2 relaxation of a slab in our DFT code, 4 runs (132 atoms): 158 to 423 s each on 16 vCPUs (AMD EPYC).", "a run of our DFT code that needed more memory (132 atoms): 815 s on 16 vCPUs (AMD EPYC).", "rev-vdW-DF2 single point on a slab in our DFT code, with a search for lower electronic states (132 atoms): 463 s on 32 vCPUs (AMD EPYC).", "a search for a fragment's poses with the learned potential PET-MAD (106 atoms): 143 s on 16 vCPUs (AMD EPYC).", "a search for a step's saddles with the learned potential PET-MAD, 2 runs (106 to 138 atoms): 1,766 to 2,576 s each on 16 vCPUs (Intel Xeon).", "a search for a fragment's poses among spectators with the learned potential PET-MAD (138 atoms): 516 s on 16 vCPUs (AMD EPYC).", "rev-vdW-DF2 search for a saddle and its ends in our DFT code, with the learned potential PET-MAD choosing the steps (138 atoms): 3,122 s on 16 vCPUs (AMD EPYC).", "r²SCAN+rVV10 single point on a slab in our DFT code, with a search for lower electronic states, 2 runs (132 to 138 atoms): 349 to 799 s each on 16 vCPUs (AMD EPYC, Intel Xeon).", "optB88-vdW single point on a slab in our DFT code, with a search for lower electronic states, 2 runs (132 to 138 atoms): 102 to 126 s each on 16 vCPUs (AMD EPYC).", "RPBE single point on a slab in our DFT code, with a search for lower electronic states, 2 runs (132 to 138 atoms): 103 to 291 s each on 16 vCPUs (AMD EPYC, Intel Xeon).", "rev-vdW-DF2 single point on a slab in our DFT code, with a search for lower electronic states, 2 runs (132 to 138 atoms): 83 to 1,237 s each on 16 vCPUs (AMD EPYC, Intel Xeon).", "rev-vdW-DF2 force constants of an adsorbate by finite differences in our DFT code (138 atoms): 1,734 s on 16 vCPUs (Intel Xeon)."]}